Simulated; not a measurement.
{"formula": "C6H22CuN4O8", "space_group": "P-1", "property": "magnetic ground state among collinear orders", "method": {"name": "r²SCAN+rVV10", "program": "dft", "known_error": "On insulators without a U in our tests, it told rightly whether a magnet has a net moment or is an antiferromagnet in 124 of 135, missed measured ordered moments by 0.4 μB on average, and gave an order to 9 of 22 that really have none. Its competing phases and elements may have used any of our builds. Put on one zero, their energies agreed within 0.13 meV per atom in nine of ten, but about one magnetic run in fifty ended in another state."}, "notes": ["The moments are spins alone, and a site's is that within a sphere whose radius is about 0.4 of its atom's shortest bond.", "A label such as N1 counts that element's sites, in the structure's order.", "Without a U, the gap in r²SCAN+rVV10 of a compound with moments on an open d shell can be several times too narrow."], "caution": "Some of these results are doubtful; see the notes after them.", "values": {"magnetic_order": "ferromagnetic", "kind_of_order_is_decided_in_this_method": false, "net_moment_μB_per_formula_unit": 1.0, "magnetisation_T": 0.038, "site_moments_μB": {"N1": 0.03, "N2": 0.03, "Cu": 0.64}}, "structure": {"cell": {"a": 6.385, "b": 7.252, "c": 7.682, "alpha": 111.48, "beta": 94, "gamma": 108.54}, "sites": [["N", "2i", 0.1351, 0.8785, 0.1572], ["N", "2i", 0.2838, 0.1125, 0.9132], ["H", "2i", 0.0129, 0.7194, 0.3368], ["H", "2i", 0.136, 0.9904, 0.6255], ["H", "2i", 0.1309, 0.4119, 0.906], ["H", "2i", 0.192, 0.329, 0.3953], ["H", "2i", 0.2097, 0.4577, 0.2698], ["H", "2i", 0.2308, 0.7945, 0.0949], ["H", "2i", 0.2393, 1.0052, 0.2783], ["H", "2i", 0.1856, 0.6648, 0.7021], ["H", "2i", 0.3536, -0.0022, 0.8753], ["H", "2i", 0.4007, 0.2494, 0.0168], ["H", "2i", 0.4161, 0.693, 0.6345], ["Cu", "1a", 0, 0, 0], ["C", "2i", 0.0491, 0.2563, 0.7862], ["C", "2i", 0.2199, 0.1474, 0.7442], ["C", "2i", 0.4202, 0.273, 0.6832], ["O", "2i", 0.1001, 0.3491, 0.3018], ["O", "2i", 0.3491, 0.7147, 0.7476], ["O", "2i", 0.3841, 0.2584, 0.5139], ["O", "2i", 0.3964, 0.6206, 0.1975]], "relaxed_in": "r²SCAN+rVV10", "starting_structure": "a measured one from the Crystallography Open Database"}, "ground_state": {"method": "r²SCAN+rVV10", "program": "dft", "energy_above_hull_meV_per_atom": 83}, "notes_on_the_results": {"notes": ["The lowest orders that were compared lie within 1 meV per magnetic atom of each other, so in this method the crystal would order only below about 10 K, if at all, unless other pairs of spins couple more strongly.", "Its volume ends 6% smaller than in the measured structure from which it began. The calculation leaves out thermal and zero-point expansion.", "The magnetic order is undecided, since the lowest states are too close to rank with confidence. One of them has opposed spins and no net moment, and the values are for another.", "This is the lowest state found from nine collinear starts. With the full k-points, and relaxed only where that promised a gain, the best other state, in which the share of Cu–Cu pairs that are opposed is none at 6.38 Å, all at 7.25 Å and all at 7.68 Å, lies within 0.1 meV per Cu of it."]}}